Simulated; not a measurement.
{"formula": "GeH2I2", "space_group": "C2/m", "property": "refractive index and optical absorption", "method": {"name": "r²SCAN+rVV10 by independent particles, moved to HSE06's gap, without excitons, local fields, phonons or spin–orbit coupling", "program": "dft", "known_error": "In our tests on 54 crystals with direct gaps over 1.2 eV, it missed the refractive index measured below the gap by 3% on average, while Abbe numbers were about a quarter too high, and absorption near the edge was often only half the measured."}, "notes": ["Local fields would lower the index and the absorption most for light polarised perpendicular to its layers. In our tests on four layered semiconductors, that index less the one within the layers was 0.2 to 0.6 too high, so a large birefringence may be half the real one, and a small one many times too small or of the wrong sign. If p, d or f levels of I form a band edge, spin–orbit coupling mixes them, which can brighten a weak or forbidden transition, though not one that parity forbids.", "The onsets share the error of HSE06's gap. In our tests on 31 oxides and halides of Zn, Cd, Ga, In, Ge, Sn or Sb, HSE06's gap was nearly always narrower than the measured one, by 0.55 eV on average.", "Coordinates of k are in the reciprocal axes of the conventional cell.", "The remaining notes are on the crystal's structure and ground state.", "The gap in r²SCAN+rVV10 is typically 20 to 30% too narrow, by our tests.", "With spin–orbit coupling a gap in r²SCAN+rVV10 is usually too narrow, so it needn't be nearer the real one than the gap without."], "caution": "Some of these results are doubtful; see the notes after them.", "structure": {"cell": {"a": 7.305, "b": 4.223, "c": 9.049, "beta": 90.18}, "sites": [["Ge", "2a", 0, 0, 0], ["H", "4i", 0.0345, 0, 0.5304], ["I", "4i", 0.3329, 0, 0.8066]], "relaxed_in": "r²SCAN+rVV10", "starting_structure": "a calculated one from the Alexandria database"}, "values": {"refractive_index_at_long_wavelengths": 2.44, "electronic_permittivity": 5.97, "refractive_index_at_589_nm": 2.68, "refractive_index_at_589_nm_by_polarisation": {"along c": 2.49, "along b": 2.76, "perpendicular to the bc plane": 2.78}, "birefringence_at_long_wavelengths": 0.186, "birefringence_at_589_nm": 0.287, "abbe_number": 7.3, "onset_of_direct_absorption_at_1_per_μm_eV": 3.16, "onset_above_band_gap_eV": 0.39, "onset_of_direct_absorption_at_10_per_μm_eV": 3.18, "direct_absorption_at_589_nm_per_μm": 0, "efficiency_of_an_ideal_solar_cell_0.5_μm_thick_by_direct_absorption_percent": 2.6}, "ground_state": {"method": "r²SCAN+rVV10", "program": "dft", "energy_above_hull_meV_per_atom": 19, "magnetic_order": "none"}, "notes_on_the_results": {"notes": ["Every transition is moved up by 0.42 eV, which makes the least direct gap 3.16 eV, as in HSE06. The band gap in HSE06 is 2.77 eV, and without phonons nothing is absorbed between the two.", "The transition across r²SCAN+rVV10's least direct gap, at a point near k = (0, 0.05, 0), is weak: its Kane energy 2|p|²/m is 0.54 eV, as a mean over polarisations. The first transition at that point whose mean Kane energy is 1 eV or more lies 0.40 eV higher. But absorption is strong just above that gap, so the transition across the least direct gap doesn't describe the edge.", "Up to 10 eV, the mean ε₂, smoothed by 0.1 eV, has peaks of 13 at 4.7 eV, 10 at 5.9 eV, 1.3 at 6.9 eV and 4.4 at 8.8 eV.", "Sunlight (AM1.5G) offers 3.3 mA/cm² above the band gap of 2.77 eV, of which a film 500 nm thick on a mirror, with no reflection at its front, absorbs 1.2 by direct transitions. With only the radiative loss of a perfect absorber with that gap, a film's efficiency would be 2.6%. With so indirect a gap a real film also absorbs with a phonon's help, as silicon does, and could be far more efficient.", "Spin–orbit coupling, which is left out, narrows the least direct gap by 0.21 eV, and may move the onsets by as much."]}, "run_times": {"this_property": ["HSE06 single point with band energies (5 atoms, 72 k-points, bands at 3 k-points): 9 s on 16 vCPUs (Intel Xeon).", "r²SCAN+rVV10 single point with independent-particle optics (5 atoms, 120 k-points, 60-point k-mesh for the optics, 51 bands, k·p interpolation between the k-points): 32 s on 4 vCPUs (Intel Xeon).", "r²SCAN+rVV10 single point with independent-particle optics (5 atoms, 120 k-points, 1 k-point for the optics, 12 empty bands): 17 s on 4 vCPUs (Intel Xeon).", "Together these used 5.7 vCPU-minutes."]}}